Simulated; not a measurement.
{"formula": "IrS2", "space_group": "Pnma", "property": "lattice thermal conductivity", "of": {"temperature_K": 600}, "method": {"name": "the phonons' Boltzmann equation with three-phonon, four-phonon and isotope scattering, and wave-like tunnelling between branches, on forces from r²SCAN", "program": "The DFT code, phono3py 4.13 and FourPhonon 1.3, with our own scripts for the force constants", "known_error": "In our test of r²SCAN near 300 K on 44 crystals that are bonded in three dimensions, it lay typically 13% above single crystals' measured values and 50% above polycrystals', and one in ten was off by a factor of 2."}, "notes": ["The conductivity is a mean over directions, for the perfect lattice as it is at 0 K, whether or not that survives to this temperature.", "The force constants were fitted to the forces in 58 randomly displaced supercells, with Born charges found by perturbation theory with r²SCAN.", "The strongest bonds set the cubic forces' share, which says little of a loosely held atom.", "The carriers' medians are weighted by the heat that each mode carries, and that of the free path needn't be the product of the other two. These medians follow whichever modes still carry the heat, so more scattering can raise them.", "The carriers' speed along a direction is only its part that way, and the figures that name no direction are of the mean.", "Branches are counted from the lowest at each wavevector.", "The phonons' mesh has 273 wavevectors, and a listed mode's share of the heat is that of all its equivalent wavevectors together. The modes nearest Γ also stand for the longer waves that the mesh misses, so their shares, and those of the lowest frequencies, depend on the mesh.", "Tunnelling between branches is in the conductivity, and is left out of the shares of the heat and of the medians.", "The grains' walls are taken to scatter every phonon. The values by axis within one grain have the bulk crystal's tunnelling.", "An element's sites are numbered in the order in which the structure lists them.", "Wavevectors q are in the reciprocal axes of the conventional cell.", "The values leave out spin–orbit coupling."], "caution": "The crystal's structure or ground state is in some doubt; see the notes after the results.", "structure": {"cell": {"a": 19.949, "b": 3.58, "c": 5.655}, "sites": [["Ir", "4c", 0.0773, 0.25, 0.0733], ["Ir", "4c", 0.3038, 0.25, 0.0588], ["S", "4c", 0.1237, 0.25, 0.4531], ["S", "4c", 0.2633, 0.25, 0.6792], ["S", "4c", 0.3591, 0.25, 0.4366], ["S", "4c", 0.4914, 0.25, 0.723]], "relaxed_in": "r²SCAN", "starting_structure": "a measured one from the Crystallography Open Database"}, "values": {"conductivity_W_per_m_K": 11, "conductivity_by_axis_W_per_m_K": {"a": 6.1, "b": 21, "c": 7.1}, "isotopically_pure_conductivity_W_per_m_K": 11, "conductivity_in_100_nm_grains_W_per_m_K": 7.1, "conductivity_by_axis_within_one_100_nm_grain_W_per_m_K": {"a": 3.3, "b": 14, "c": 4.2}, "frequency_below_which_heat_is_carried_in_100_nm_grains_cm-1": {"50%": 95, "90%": 157}, "percent_of_heat_by_the_lowest_three_branches_in_100_nm_grains": 34, "lattice_thermal_diffusivity_mm2_per_s": 4.8, "isochoric_heat_capacity_MJ_per_m3_K": 2.36, "heat_carriers": {"median_free_path_nm": 49, "median_speed_km_per_s": 2.7, "median_lifetime_ps": 17, "percent_of_heat_capacity_that_carries_half_the_heat": 2.0}, "heat_carriers_along_the_best_direction": {"median_speed_km_per_s": 2.2, "median_lifetime_ps": 14, "percent_of_heat_capacity_that_carries_half_the_heat": 2.3}, "heat_carriers_along_the_worst_direction": {"median_speed_km_per_s": 2.2, "median_lifetime_ps": 24, "percent_of_heat_capacity_that_carries_half_the_heat": 0.34}, "frequency_below_which_heat_is_carried_cm-1": {"50%": 79, "90%": 143}, "percent_of_heat_by_frequency_cm-1": {"0 to 20": 4, "20 to 40": 13, "40 to 60": 20, "60 to 80": 14, "80 to 100": 17, "100 to 120": 13, "120 to 140": 9, "140 to 160": 5, "160 to 180": 3, "over 180": 3}, "percent_of_heat_by_branch": {"1": 17, "2": 13, "3": 14, "4": 8, "5": 11, "6": 6, "7 to 72": 32}, "modes_that_carry_the_most_heat": [{"branch": 5, "at": "q = (1/3, 1/13, 0)", "equivalent_wavevectors": 4, "frequency_cm-1": 51, "speed_km_per_s": 5.2, "lifetime_ps": 41, "percent_of_heat": 2.5}, {"branch": 3, "at": "q = (0, 1/13, 0)", "equivalent_wavevectors": 2, "frequency_cm-1": 41, "speed_km_per_s": 5.6, "lifetime_ps": 52, "percent_of_heat": 2.2}, {"branch": 1, "at": "q = (1/3, 1/13, 0)", "equivalent_wavevectors": 4, "frequency_cm-1": 26, "speed_km_per_s": 3.0, "lifetime_ps": 95, "percent_of_heat": 1.9}, {"branch": 5, "at": "q = (1/3, 1/13, 1/7)", "equivalent_wavevectors": 8, "frequency_cm-1": 63, "speed_km_per_s": 4.6, "lifetime_ps": 20, "percent_of_heat": 1.7}, {"branch": 3, "at": "q = (1/3, 0, 0)", "equivalent_wavevectors": 2, "frequency_cm-1": 28, "speed_km_per_s": 4.4, "lifetime_ps": 90, "percent_of_heat": 1.7}, {"branch": 1, "at": "q = (1/3, 1/13, 1/7)", "equivalent_wavevectors": 8, "frequency_cm-1": 36, "speed_km_per_s": 3.0, "lifetime_ps": 38, "percent_of_heat": 1.4}, {"branch": 1, "at": "q = (1/3, 0, 0)", "equivalent_wavevectors": 2, "frequency_cm-1": 17, "speed_km_per_s": 3.1, "lifetime_ps": 160, "percent_of_heat": 1.4}, {"branch": 1, "at": "q = (0, 1/13, 0)", "equivalent_wavevectors": 2, "frequency_cm-1": 20, "speed_km_per_s": 2.9, "lifetime_ps": 130, "percent_of_heat": 1.4}], "heat_capacity_weighted_anharmonic_linewidth_percent_of_frequency": 0.82, "cubic_forces_at_classical_thermal_displacements_percent_of_harmonic": 16, "four_phonon_percent_of_heat_carrying_phonons_scattering": 5, "tunnelling_percent_of_conductivity": 2}, "ground_state": {"method": "r²SCAN", "program": "dft", "energy_above_hull_meV_per_atom": 0, "magnetic_order": "none"}, "notes_on_the_results": {"notes": ["The conductivity would be 6% higher without four-phonon scattering, and 3% lower in the relaxation-time approximation.", "Our own correction for the longest sound waves, which phono3py's mesh samples poorly, gives 10% of the conductivity.", "By the fitted force constants, the lowest optical mode at Γ is 43 cm⁻¹, moving the atoms mostly along b, with 76% of its kinetic energy on Ir (61% on Ir2 and 14% on Ir1) and 24% on S; and the lowest mode of the waves that double the cell, at q = (1/2, 0, 0), is 26 cm⁻¹, moving the atoms mostly along b, with 75% of its kinetic energy on Ir (42% on Ir2 and 33% on Ir1) and 25% on S. Under 40 cm⁻¹ the fit can be off by tens of cm⁻¹, and can hide a weak instability.", "A separate calculation of its harmonic spectrum, by frozen waves, found no imaginary mode at its own wavevectors.", "The remaining notes are on the crystal's structure and ground state.", "Only estimates put some other structures of this formula higher, so one may still be lower. They rest partly on stored DFT results in the DFT code's r²SCAN, and partly on a structure that a learned potential relaxed, and DFT didn't.", "At its size, the gap in r²SCAN is typically 20 to 40% too narrow, by our tests, and can be under half the real one."]}, "run_times": {"this_property": ["Drawing of randomly displaced supercells: 3 s on 4 vCPUs (AMD EPYC).", "r²SCAN single point, 62 runs: from 13 s (72 atoms, 5 k-points) to 1.8 min (120 atoms, 16 k-points) on 16 vCPUs, summing to 32 min.", "r²SCAN DFPT permittivity and Born charges with their ground state (24 atoms, 96 k-points, further k-points of its own for the field's response): 1.8 min on 16 vCPUs (AMD EPYC).", "phono3py and FourPhonon, phonon Boltzmann transport with three-phonon scattering and randomly sampled four-phonon processes, after a fit of force constants to given forces (24 atoms, 273 three-phonon q-points): 6.4 min on 16 vCPUs (AMD EPYC).", "Together these used 11 vCPU-hours."]}}